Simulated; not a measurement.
{"formula": "LiCaBi", "space_group": "P-62m", "property": "Bader charges", "method": {"name": "r²SCAN+rVV10, with Bader's analysis of the density", "program": "our DFT code", "known_error": "In our tests on over 100 crystals, our DFT code's and VASP's mean charges of an element differed by 0.01 e in the median, and by about 0.3 e at most, in perchlorates, where our DFT code's match a calculation with all the electrons."}, "notes": ["Sites are numbered by element in the order of the structure's list, and are given only where an element's atoms differ by 0.05 e or more.", "A Bader charge is not an oxidation state: in a salt it's usually smaller, and in an alloy it also counts how the atoms share the space.", "Our own script averages the atoms' charges, and gives any maximum of the density on a bond between two like atoms of a non-metal or metalloid to those atoms.", "The values leave out spin–orbit coupling.", "The remaining notes are on the crystal's structure and ground state.", "The ground state's two gaps alone don't show whether spin–orbit coupling has inverted the bands.", "Without spin–orbit coupling, the gap in r²SCAN+rVV10 of a compound of Pb, Bi or Po can be far wider than the real one, as it is in PbTe and Bi₂Te₃.", "With spin–orbit coupling a gap in r²SCAN+rVV10 is usually too narrow, unless the bands are inverted, so it needn't be nearer the real one than the gap without."], "caution": "The crystal's structure or ground state is in some doubt; see the notes after the results.", "structure": {"cell": {"a": 7.661, "c": 4.626}, "sites": [["Li", "3f", 0.2365, 0, 0], ["Ca", "3g", 0.5748, 0, 0.5], ["Bi", "1b", 0, 0, 0.5], ["Bi", "2c", "1/3", "2/3", 0]], "relaxed_in": "r²SCAN+rVV10", "starting_structure": "a calculated one from the Open Quantum Materials Database"}, "values": {"mean_charges_e": {"Li": 0.86, "Ca": 1.38, "Bi": -2.24}, "charges_of_unlike_sites_e": {"Bi1": -2.33, "Bi2": -2.19}, "mean_basin_volumes_Å3": {"Li": 4.2, "Ca": 15.9, "Bi": 58.3}}, "ground_state": {"method": "r²SCAN+rVV10", "program": "our DFT code", "energy_above_hull_meV_per_atom": 6, "magnetic_order": "none"}, "notes_on_the_results": {"notes": ["The remaining notes are on the crystal's structure and ground state.", "The crystal lies 6 meV per atom above another structure of this formula, one from the Materials Project in space group Pnma."]}, "run_times": {"this_property": ["Our DFT code, r²SCAN+rVV10 single point with Bader charges (9 atoms, 200 k-points): 26 s on 4 vCPUs (Intel Xeon)."]}}